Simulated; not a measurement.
{"formula": "MgGeSe3", "space_group": "P2_1/m", "property": "band gap under pressure", "method": {"name": "r²SCAN+rVV10, from cells of slightly less and more volume with the shape and atoms relaxed, at 0 K", "program": "dft", "known_error": "In our tests of r²SCAN on nine mostly stiff crystals without moments, the gap's dE/d ln V was on average 1.0 eV from the measured one and its dE/dP 7 meV per GPa, though a soft crystal's error per GPa can be many times that."}, "notes": ["Its molecules, chains or layers are only weakly bound to one another, so the modulus, and any slope per GPa, is rough."], "caution": "Some of these results are doubtful; see the notes after them.", "values": {"gap_slope_with_pressure_meV_per_GPa": 12.1, "gap_slope_with_log_volume_eV": -0.21, "least_direct_gap_slope_with_log_volume_eV": -0.21, "hydrostatic_bulk_modulus_GPa": 17.2}, "structure": {"cell": {"a": 6.377, "b": 3.78, "c": 10.915, "beta": 99.06}, "sites": [["Mg", "2e", 0.0984, 0.25, 0.1711], ["Ge", "2e", 0.3198, 0.25, 0.7376], ["Se", "2e", 0.1869, 0.25, 0.9267], ["Se", "2e", 0.6673, 0.25, 0.7076], ["Se", "2e", 0.8654, 0.25, 0.3724]], "relaxed_in": "r²SCAN+rVV10", "starting_structure": "a calculated one from the Alexandria database"}, "ground_state": {"method": "r²SCAN+rVV10", "program": "dft", "energy_above_hull_meV_per_atom": 92, "band_gap_eV": 0.88, "magnetic_order": "none"}, "notes_on_the_results": {"notes": ["With 2% less and more volume (steps of 0.02 in ln V), and the shape and atoms relaxed, the pressure changes by +0.36 and −0.33 GPa, which is a bulk modulus of 17.2 GPa. Each 1% of volume changes a by 0.18%, b by 0.11% and c by 0.63%, and the angles too.", "The r²SCAN+rVV10 gap changes by +5 meV when squeezed and by −3 meV when stretched, so dE/d ln V is −0.21 eV and dE/dP is 12.1 meV per GPa.", "The gap stays direct, so the least direct gap has nearly the same slope.", "Its elastic constants didn't settle whether the structure is mechanically stable, and these results are for it with its symmetry kept.", "A slope of under 1 eV in the volume is within the method's error, so even its sign is unsure.", "The remaining notes are on the crystal's structure and ground state.", "At its size, the gap in r²SCAN+rVV10 is typically 20 to 40% too narrow, by our tests, and can be under half the real one."]}, "run_times": {"this_property": ["r²SCAN+rVV10 relaxation in a fixed cell, 9 runs (10 atoms, 150 k-points): from 10 s (1 step) to 23 s (7 steps) on 16 vCPUs (AMD EPYC), summing to 2.8 min.", "r²SCAN+rVV10 single point with band energies, 3 runs (10 atoms, 80 k-points, bands at 42 k-points): 7 to 8 s each on 16 vCPUs (AMD EPYC), summing to 22 s.", "Together these used 50 vCPU-minutes."]}}